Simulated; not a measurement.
{"formula": "CuFe2S3", "space_group": "Pnma", "property": "electric field gradients and quadrupole couplings", "method": {"name": "r²SCAN", "program": "dft", "known_error": "In our tests on 74 crystals, none a known magnet or with a U, 83 quadrupole couplings lay typically 10% from the measured ones, but small ones can be far off, and in four salts with nearly degenerate d orbitals Fe's Mössbauer splittings were mostly 1.6 to 3 times too large."}, "notes": ["The gradients are for atoms at rest. Vzz is the tensor's principal value of largest size. A coupling is the size of eQVzz/h, for the isotope's tabulated quadrupole moment Q (Stone, IAEA, INDC(NDS)-0833, 2021). A site's number counts its element's sites in the structure's order.", "The gradients are those of the magnetic state, whose order, uneven filling of the orbitals or slight distortion can give a site a gradient or an asymmetry that the structure's symmetry forbids. Where it makes a site's atoms differ, the largest is given. An NQR line leaves out the hyperfine field of that order, which would split it.", "The remaining notes are on the crystal's structure and ground state.", "r²SCAN's large moments can open a gap in a chalcogenide or pnictide of Fe, Co or Ni that is really a metal, as FeSe is, though a real gap may also be over twice as wide.", "r²SCAN can choose the wrong magnetic order, or give one to a crystal that really has none."], "caution": "Some of these results are doubtful; see the notes after them.", "structure": {"cell": {"a": 6.224, "b": 11.027, "c": 6.426}, "sites": [["Cu", "4c", 0.1194, 0.25, 0.0812], ["Fe", "8d", 0.1326, 0.0858, 0.5829], ["S", "4c", 0.2548, 0.25, 0.4103], ["S", "8d", 0.2357, 0.5857, 0.4104]], "relaxed_in": "r²SCAN", "starting_structure": "a measured one from the Crystallography Open Database"}, "values": {"sites": {"Cu": {"Vzz_1e21_V_per_m2": 1.62, "asymmetry": 0.8, "Vzz_axis": "along b", "isotope": "63Cu", "quadrupole_coupling_size_MHz": 8.6, "highest_NQR_line_MHz": 4.74}, "Fe": {"Vzz_1e21_V_per_m2": 5.96, "asymmetry": 0.26}, "S1": {"Vzz_1e21_V_per_m2": 0.26, "asymmetry": 0.73, "isotope": "33S", "quadrupole_coupling_size_MHz": 0.444, "highest_NQR_line_MHz": 0.241}, "S2": {"Vzz_1e21_V_per_m2": -2.18, "asymmetry": 0.74, "isotope": "33S", "quadrupole_coupling_size_MHz": 3.66, "highest_NQR_line_MHz": 1.99}}}, "ground_state": {"method": "r²SCAN", "program": "dft", "energy_above_hull_meV_per_atom": 0, "magnetic_order": "antiferromagnetic"}, "notes_on_the_results": {"notes": ["By Löwdin's projections, Cu's d orbitals hold 9.73 electrons, and dxy + dx²−y² − (dxz + dyz)/2 − dz² is 0.00, with z along the axis of Vzz. These counts move charge from anions to cations, so they compare only between sites with like neighbours, and to about 0.03 electron. A positive imbalance makes Vzz more positive, but uneven p orbitals, which aren't counted, often outweigh it.", "Where the asymmetry is near 1, Vzz's sign and axis say little."]}, "run_times": {"this_property": ["r²SCAN single point with electric field gradients (24 atoms, 90 k-points, spin-polarised): 57 s on 16 vCPUs (AMD EPYC).", "r²SCAN single point (24 atoms, 90 k-points, spin-polarised): 61 s on 16 vCPUs (AMD EPYC).", "Together these used 31 vCPU-minutes."]}}